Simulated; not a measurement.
{"formula": "Cr2Rh3Ir3", "space_group": "Pmmm", "property": "orbital make-up of the electronic states", "method": {"name": "r²SCAN, with Löwdin's projections of the states", "program": "our DFT code", "known_error": "In our tests on 61 crystals, our DFT code and VASP agreed within 0.05 eV on a centre and 1 point on a share nine times in ten, but another choice of orbitals often changes a share by 10 to 60% of itself, and typically moves a centre by 0.1 eV, or by 0.3 for an early metal's d and 0.7 for a metal's p."}, "notes": ["Our DFT code projects the states on free atoms' orbitals, made orthogonal by Löwdin's method, and our own script averages over energy, so counts and shares are approximate.", "A shell's centre is the mean energy of the middle 80% of its filled states, over all its element's atoms, and its marks are the means around their 10% and 90% points. Its count includes its share of the bonds, so a formally empty shell has one too.", "Energies are from the Fermi level, and states are counted down to −12 eV, or −17 for Cr 3d. A shell may have gaps between its marks, so its centre is a mean and needn't be a level. Weight in a distant band can pull a mark far out, and the centre too.", "Densities of states are of both spins, and are converged to about 5%, except beside narrow peaks and in dips. Those at the Fermi level are averaged over about 0.1 eV, so beside a steep edge they take in its tail.", "The rest of the states lies in shells that aren't named, such as most elements' outer s, or in no orbital, as between the atoms. Most metals' empty p shells aren't projected on, so their neighbours' counts and shares take in part of that weight.", "These states are calculated without spin–orbit coupling, which would split Ir 5d.", "The remaining notes are on the crystal's structure and ground state.", "r²SCAN puts the magnetic metals Cr, Fe and Co too low in energy beside many of their compounds, so one that has been made can seem unstable, most of all where that element is among its competing phases.", "r²SCAN can give a metal moments that are too large, or that the real one lacks, and can choose the wrong order."], "values": {"filled_shells": {"Cr 3d": {"electrons_per_atom": 4.9, "centre_eV": -2.33, "lower_mark_eV": -5.3, "upper_mark_eV": -0.5}, "Rh 4d": {"electrons_per_atom": 8.2, "centre_eV": -3.26, "lower_mark_eV": -5.7, "upper_mark_eV": -0.9}, "Ir 5d": {"electrons_per_atom": 7.8, "centre_eV": -3.54, "lower_mark_eV": -5.9, "upper_mark_eV": -0.9}}, "states_at_the_fermi_level_per_eV_per_atom": 0.86, "mean_states_per_eV_per_atom_in_ranges_from_the_fermi_level": {"−1.5 to 0 eV": 1.13, "−0.3 to 0 eV": 0.89, "0 to 0.3 eV": 0.77, "0 to 1.5 eV": 0.85}, "shares_at_the_fermi_level_percent": {"Ir 5d": 33, "Rh 4d": 32, "Cr 3d": 26, "the rest": 10}, "states_at_the_fermi_level_per_eV_per_atom_of_its_element": {"Cr 3d": 0.88, "Rh 4d": 0.73, "Ir 5d": 0.75}}, "structure": {"cell": {"a": 3.791, "b": 3.803, "c": 7.567}, "sites": [["Cr", "2q", 0, 0, 0.2502], ["Rh", "1e", 0, 0.5, 0], ["Rh", "2t", 0.5, 0.5, 0.2497], ["Ir", "1b", 0.5, 0, 0], ["Ir", "1d", 0.5, 0, 0.5], ["Ir", "1g", 0, 0.5, 0.5]], "relaxed_in": "r²SCAN", "starting_structure": "a calculated one from the Alexandria database"}, "ground_state": {"method": "r²SCAN", "program": "our DFT code", "energy_above_hull_meV_per_atom": 2, "magnetic_order": "ferromagnetic"}, "notes_on_the_results": {"notes": ["Within 1.5 eV of the Fermi level the density of states, per eV and atom and averaged over about 0.1 eV, is highest (1.54) at −1.40 eV. Within 1.5 eV of the Fermi level it is lowest (0.54) at +1.40 eV."]}, "run_times": {"this_property": ["Our DFT code, r²SCAN single point with density of states (8 atoms, 405 k-points, 2,601-point k-mesh for the density of states, spin-polarised): 32 s on 16 vCPUs (AMD EPYC)."]}}